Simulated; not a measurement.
{"formula": "Ta4AlC3", "space_group": "P6_3/mmc", "property": "the bulk modulus, at the volume where the RPA's energy is least", "method": {"name": "the RPA on the bulk modulus, starting from the crystal as relaxed in r²SCAN", "program": "VASP 6.6.1; our DFT code", "by_quantity": ["bulk modulus: RPA"], "in_general": "Exact exchange plus correlation in the random-phase approximation (RPA), on r²SCAN's orbitals, at five volumes, without vibrations. The ground state's own method gives the curve's shape. Against measurements listed by Goldzak et al. (2022) and Levämäki et al. (2014), it missed on average by 2% for seven simple insulators, 4% for ten nonmagnetic transition metals and 7% for five soft metals. r²SCAN missed by 3, 8 and 6%. VASP gives the exchange and correlation energies, or our DFT code for a soft metal, and in a check the other repeats them. Our own scripts choose the cells, combine and extrapolate the runs, and fit the curve.", "caveats": ["VASP freezes the 4f shell of Ta, which can tilt the RPA's energy with the volume. In our tests at two volumes 15% apart, VASP favoured the smaller more than a second program, our DFT code, did, by 25 meV per atom in HfO₂, 11 in KTaO₃ and 15 in WO₃.", "The error allows for that.", "The error is judged from the energies' scatter and their changes with the settings, and from the error of the volume, on which a modulus depends steeply. It leaves out the RPA's own error.", "Two forms have this group. This is β, with some Ta in trigonal prisms of C, and α is calculated apart."]}, "notes": ["VASP calculated the energy by the RPA, with exact exchange, on r²SCAN's orbitals, at 10.41, 11.50, 12.71, 14.05 and 15.52 Å³ per atom. The cell's shape changes as it does under a slight pressure in r²SCAN. At each volume, r²SCAN relaxed the atoms.", "VASP freezes the 4f shell of Ta, which can tilt the RPA's energy with the volume. In our tests at two volumes 15% apart, VASP favoured the smaller more than a second program, our DFT code, did, by 25 meV per atom in HfO₂, 11 in KTaO₃ and 15 in WO₃. The error allows for that.", "The error is judged from the energies' scatter and their changes with the settings, and from the error of the volume, on which a modulus depends steeply. It leaves out the RPA's own error. The calculations went as far as 36 k-points."], "structure": {"cell": {"a": 3.089, "c": 24.614}, "sites": [["Ta", "4f", "1/3", "2/3", 0.0547], ["Ta", "4f", "1/3", "2/3", 0.6593], ["Al", "2c", "1/3", "2/3", 0.25], ["C", "2a", 0, 0, 0], ["C", "4e", 0, 0, 0.1104]], "relaxed_in": "r²SCAN", "starting_structure": "a calculated one from the Materials Project"}, "values": {"bulk_modulus_by_the_RPA_in_GPa": 250}, "notes_on_the_results": {"notes": ["Bulk modulus by the RPA: 250 ± 18 GPa, at zero pressure and without vibrations. That is at 12.62 Å³ per atom, where its energy is least.", "From the same cells r²SCAN gives 251 GPa, at its own 12.71 Å³ per atom. The two methods' own moduli differ by no more than the error, so this doesn't settle which is the larger.", "At those volumes the RPA's energy lies 427, 98, 0, 103 and 347 meV per atom above the lowest of them, and r²SCAN's figures are 463, 107, 0, 91 and 329.", "r²SCAN's curve is scaled and tilted to fit the RPA's energies, which scatter about it by 3.5 meV per atom. The symmetry is kept, so nothing here tests whether the crystal is stable."], "on_the_method": {"uncertainty_of_the_calculation": {"bulk modulus": "18 GPa"}}}, "run_times": {"this_calculation": ["Our DFT code, r²SCAN relaxation in a fixed cell, 7 runs (16 atoms, 512 k-points): from 17 s (5 steps) to 56 s (6 steps) on 16 vCPUs, summing to 3.4 min."]}}